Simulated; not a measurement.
{"material": "A free film of cubic (fluorite, Fm-3m) CeO2 with (110) faces, 8 layers of cations thick, at its crystal's own lattice, bare", "series": ["A free film of CeO2, about 1.5 nm thick, at its crystal's own lattice, bare. What changes is the phase and its face.", "A free film of cubic (fluorite, Fm-3m) CeO2 with (110) faces, at its crystal's own lattice, bare. What changes is the thickness.", "A free film of cubic (fluorite, Fm-3m) CeO2 with (110) faces, 8 layers of cations thick, bare. What changes is the strain.", "A free film of cubic (fluorite, Fm-3m) CeO2 with (110) faces, 8 layers of cations thick, at its crystal's own lattice, with both faces ended alike. What changes is the ending."], "method": "Plane-wave PAW DFT in VASP 6.6.1, with static nuclei and a 600 eV cutoff, on a neutral periodic film of Ce16O32 with 14 Å of vacuum and a dipole correction. It was cut from the crystal's r²SCAN+rVV10 structure (indexed on a cell of 5.427, 5.427 and 5.427 Å at 90.0°, 90.0° and 90.0°), with a face of 5.427 × 7.675 Å at 90.0°. Energies are on a 2×1 k-mesh that is shifted off Γ. Levels are on a 2×2 one with Γ, which can miss a band's edge, and so are HSE06's energies, as differences from r²SCAN+rVV10's. One-shot HSE06 is HSE06's energy and levels on r²SCAN+rVV10's orbitals, without self-consistency. There is no vibrational energy, substrate or electrode. The learned potential PET-MAD, with an electrostatic term of ours, relaxed 216 arrangements of a face on 1 cut between the layers of cations, with the inside held, and then 10 whole films. It also relaxed 1 start made from the forms that like films take at another thickness or strain, in a smaller cell or in a like compound. With steps from PET-MAD, r²SCAN+rVV10 relaxed 1 structure. No larger cell was searched, and no other phase unless this film or a like one fell into it. Every atom was free, with no symmetry. The other functionals' values are single points on that structure and on its crystal's. By our own marks, a film keeps its phase if at most a twentieth of its middle layers' bonds break, as few are new, and as vectors they lie within 0.35 Å of the crystal's on average. A bond that moves by over 1.2 Å counts as broken.", "known_errors": ["r²SCAN+rVV10's bare surface energies, as means over Wulff shapes, against 17 measured on oxides, nearly all by calorimetry on powders: 28% off on average (our mark is 25%), and 7 are too large in size; the changes between them are 79% off (mark 50%), and 37 of 49 go the right way. This missed our marks. The measurements disagree too: monoclinic ZrO2 has 3.45 J/m² by its heat of solution (Radha et al., 2009), and 1.93 by that of adsorbing water (Drazin and Castro, 2015).", "r²SCAN+rVV10's shifts of the outer atoms, against 18 from diffraction on TiO2, Al2O3, MgO and ZnO: 64% off on average (our mark is 40%), and 12 are too large in size; 16 of 18 have the right sign. This missed our marks.", "The crystals' ionisation energies in HSE06, one-shot or self-consistent, against 9 from photoemission on oxides and GaN: 7% off on average (our mark is 10%), and 3 are too large in size; the changes between them are 71% off (mark 50%), and 24 of 27 go the right way. This missed our marks.", "A search with twice the effort, from another seed, found a lower form, by over 0.02 J/m², in 0 of 40 bare films that keep their phase. The largest gain was 0.00 J/m², or 0% of their mean surface energy.", "The records give the forms so found, but a film with no such start may have missed as much.", "In PBEsol, Quantum ESPRESSO's energies for each area differ from VASP's by 1.1% on average, in 82 of our bare films.", "On average over the 20 of our bare CeO2 films that had both, one-shot HSE06 differs from self-consistent HSE06 by 1.1% in the energy for each area, -0.05 eV (-0.7%) in the ionisation energy and +1.02 eV (+32.1%) in the gap."], "thickness_at_the_crystal's_density_nm": 1.53, "r²SCAN+rVV10_phase": "Of the 96 bonds that its middle has as cut, it has broken 0, and it has made 0 new. As vectors they lie 0.06 Å from the crystal's. The coordination there is 8.0. So it keeps its phase.", "energies": {"about": "The film's energy over that of its crystal, for the area of its two faces, so it's their mean.", "surface_energy_J_per_m2": {"r²SCAN+rVV10": 1.435, "r²SCAN": 1.217, "PBEsol": 1.154, "LDA": 1.341, "one-shot HSE06": 1.162, "HSE06": 1.169, "spread_as_percent_of_the_main_value": 20}, "the_compound's_usual_phase": "cubic (fluorite, Fm-3m)", "the_film's_energy_over_that_phase's_crystal_meV_per_cation": {"r²SCAN+rVV10": 466.2, "r²SCAN": 395.5, "PBEsol": 375.1, "LDA": 435.8, "one-shot HSE06": 377.7, "HSE06": 379.8}}, "r²SCAN+rVV10_stress": {"about": "The film's stress beyond its crystal's, as the mean of its two faces. It's positive where a face would shrink, and x is along the cell's first axis.", "surface_stress_N_per_m": {"xx": -0.63, "yy": 3.52, "xy": 0.01}}, "levels_eV": {"the_top's_vacuum_over_the_bottom's": {"r²SCAN+rVV10": 0.0, "r²SCAN": 0.0, "PBEsol": 0.0, "LDA": 0.0, "HSE06": 0.0}, "about_the_edges": "Against the vacuum beside each face. The film's own edges are its last filled and first empty levels, wherever in the film they lie. The crystal's edges are those of the bulk, placed by the mean potential at the middle layers' cations, so they leave out surface states and confinement.", "the_film's_own_edges": {"r²SCAN+rVV10": {"top": {"ionisation_energy": 5.1, "electron_affinity": 3.31}, "bottom": {"ionisation_energy": 5.1, "electron_affinity": 3.31}, "gap": 1.79}, "one-shot HSE06": {"top": {"ionisation_energy": 5.68, "electron_affinity": 1.6}, "bottom": {"ionisation_energy": 5.68, "electron_affinity": 1.6}, "gap": 4.08}, "HSE06": {"top": {"ionisation_energy": 5.63, "electron_affinity": 2.6}, "bottom": {"ionisation_energy": 5.63, "electron_affinity": 2.6}, "gap": 3.03}}, "the_crystal's_edges": {"r²SCAN+rVV10": {"top": {"ionisation_energy": 5.51, "electron_affinity": 3.32}, "bottom": {"ionisation_energy": 5.51, "electron_affinity": 3.32}, "gap": 2.18}, "one-shot HSE06": {"top": {"ionisation_energy": 6.04, "electron_affinity": 1.61}, "bottom": {"ionisation_energy": 6.04, "electron_affinity": 1.61}, "gap": 4.44}, "HSE06": {"top": {"ionisation_energy": 6.12, "electron_affinity": 2.62}, "bottom": {"ionisation_energy": 6.12, "electron_affinity": 2.62}, "gap": 3.5}}}, "r²SCAN+rVV10_structure": {"about": "Coordinations are Hoppe's effective ones, with their weighted bond lengths. An anion's charge is Bader's, with its hydrogens'. A face's anions are those down to 1.2 Å under its outer layer of cations.", "space_group_within_0.05_A": "Pmmn", "its_cut_leaves_two_like_faces": true, "the_crystal": {"coordination": 8.0, "bond_A": 2.35, "bader_charge_e": 2.38, "anions": ["8 O on 4 cations at 2.35 Å, -1.19 e"]}, "layers_of_cations_from_the_top": {"coordination": [5.9, 7.9, 8.0, 8.0, 8.0, 8.0, 7.9, 5.9], "bond_A": [2.274, 2.351, 2.348, 2.35, 2.35, 2.348, 2.351, 2.274], "bader_charge_e": [2.31, 2.38, 2.38, 2.38, 2.38, 2.38, 2.38, 2.31]}, "spacings_between_them_A": [1.659, 2.051, 1.856, 1.966, 1.856, 2.051, 1.659], "their_changes_from_the_crystal's_percent": [-13.5, 6.9, -3.3, 2.5, -3.3, 6.9, -13.5], "each_face's_anions_and_any_foreign_ones_inside": {"top": ["4 O on 3 cations at 2.31 Å, -1.16 e"], "bottom": ["4 O on 3 cations at 2.31 Å, -1.16 e"]}, "cell_A": [[5.427, 0.0, 0.0], [0.0, 7.675, 0.0], [0.0, 0.0, 27.4]], "fractional_positions": {"O": "0.2624 0.0000 0.7439; 0.2624 0.5001 0.7439; 0.7365 0.4999 0.7438; 0.7365 0.0000 0.7438; 0.2504 0.2500 0.6751; 0.2503 0.7500 0.6751; 0.7478 0.7499 0.6751; 0.7479 0.2499 0.6751; 0.2496 0.5000 0.6052; 0.7488 0.0000 0.6052; 0.2496 0.0000 0.6052; 0.7488 0.5000 0.6052; 0.7491 0.2500 0.5349; 0.2491 0.7501 0.5349; 0.7491 0.7500 0.5349; 0.2491 0.2501 0.5349; 0.2491 0.0001 0.4651; 0.2491 0.5001 0.4651; 0.7491 0.5001 0.4651; 0.7491 0.0001 0.4651; 0.2488 0.2502 0.3948; 0.2488 0.7502 0.3948; 0.7497 0.7502 0.3948; 0.7497 0.2502 0.3948; 0.2480 0.5002 0.3249; 0.2480 0.0002 0.3249; 0.7504 0.0003 0.3249; 0.7505 0.5003 0.3249; 0.2364 0.7502 0.2561; 0.2364 0.2502 0.2561; 0.7623 0.2503 0.2561; 0.7623 0.7503 0.2561", "Ce": "0.4993 0.2499 0.7390; 0.4992 0.7499 0.7390; 0.9992 0.5000 0.6785; 0.9991 0.0000 0.6785; 0.4991 0.2500 0.6036; 0.4991 0.7500 0.6036; 0.9991 0.0001 0.5359; 0.9991 0.5001 0.5359; 0.4991 0.2501 0.4641; 0.4991 0.7501 0.4641; 0.9992 0.5002 0.3964; 0.9992 0.0002 0.3964; 0.4992 0.7502 0.3215; 0.4993 0.2502 0.3215; 0.9993 0.0004 0.2609; 0.9993 0.5004 0.2609"}}, "run_times": ["a crystal's r²SCAN+rVV10 relaxation in VASP, with steps from PET-MAD (12 atoms): 352 s on 16 vCPUs (AMD EPYC).", "a search of the faces with the learned potential PET-MAD, 2 runs (48 atoms): 314 to 341 s each on 16 vCPUs (AMD EPYC, Intel Xeon).", "a film's r²SCAN+rVV10 relaxation in VASP, with steps from PET-MAD (48 atoms): 707 s on 16 vCPUs (Intel Xeon).", "relaxations with the learned potential PET-MAD (48 atoms): 60 s on 8 vCPUs (AMD EPYC).", "a film's single points in VASP, in r²SCAN+rVV10, r²SCAN, PBEsol and the LDA, with Bader's charges by critic2 (48 atoms): 1,208 s on 16 vCPUs (AMD EPYC).", "a film's one-shot HSE06 single point in VASP, after one in r²SCAN+rVV10 (48 atoms): 987 s on 16 vCPUs (AMD EPYC).", "a film's HSE06 single point in VASP, after one in r²SCAN+rVV10 (48 atoms): 6,214 s on 32 vCPUs (Intel Xeon).", "a crystal's single points in VASP, in r²SCAN+rVV10, r²SCAN, PBEsol and the LDA, with Bader's charges by critic2 (12 atoms): 156 s on 8 vCPUs (AMD EPYC).", "a crystal's one-shot HSE06 single point in VASP, after one in r²SCAN+rVV10, 2 runs (12 atoms): 147 to 158 s each on 8 vCPUs (AMD EPYC).", "a crystal's HSE06 single point in VASP, after one in r²SCAN+rVV10 (12 atoms): 1,293 s on 16 vCPUs (AMD EPYC).", "a crystal's single points in VASP, in r²SCAN+rVV10, r²SCAN, PBEsol and the LDA, with Bader's charges by critic2 (12 atoms): 230 s on 16 vCPUs (AMD EPYC).", "a crystal's HSE06 single point in VASP, after one in r²SCAN+rVV10 (12 atoms): 1,043 s on 32 vCPUs (AMD EPYC)."]}